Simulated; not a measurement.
{"series": "Al0.67Sc0.33N with n Mg on cation sites and n Si on cation sites, in a cell of 48 formula units, stress-free", "what_changes": "the number n", "about": "These values are gathered from the members' own records, and the series may have further members that aren't given here. A pair of members is compared in the methods that have both. The methods disagree on it if two put it in opposite orders, each by more than any stated margin, and it's otherwise too close to tell if one is within that margin. Signs are counted likewise. A percentage is null where the mean size is within the margin. Agreement between methods doesn't show that they're right.", "quantities": [{"quantity": "the rock salt phase's energy over the wurtzite phase's, in meV per formula unit", "methods_and_checks": ["DFT, from structures that the learned potential PET-MAD proposed. Each semilocal functional has its own relaxations, and any other method is a single point on those of r²SCAN+rVV10. Rock salt's cations are always quasi-random. The nearest checks against measurements follow, for r²SCAN+rVV10. The dopant's share past which rock salt is lower than wurtzite, against where it first appears in films: 33% off on 4 values (mark 25%). This missed our marks. It's 49% against 35 to 40% in AlScN, 37% against 58% in ZnMgO, and 19% against 30% in AlCrN."], "members": [{"member": "n = 0 (Al32Sc16N48)", "r²SCAN+rVV10": 101.9, "r²SCAN": 147.4, "PBEsol": 26.4, "LDA": 3.3, "HSE06": 109.0}, {"member": "n = 1 (Al30Sc16SiMgN48)", "r²SCAN+rVV10": 107.5, "r²SCAN": 152.9, "PBEsol": 32.7, "LDA": 9.1, "HSE06": 115.6}, {"member": "n = 2 (Al28Sc16Si2Mg2N48)", "r²SCAN+rVV10": 111.9, "r²SCAN": 157.2, "PBEsol": 37.3, "LDA": 13.0, "HSE06": 120.9}, {"member": "n = 4 (Al24Sc16Si4Mg4N48)", "r²SCAN+rVV10": 129.2, "r²SCAN": 174.3, "PBEsol": 54.2, "LDA": 29.4, "HSE06": 140.3}], "agreement": {"margin": 2.0, "all methods": {"on_each_member's_sign": {"agree": 4, "disagree": 0}, "on_each_pair's_order": {"agree": 6, "disagree": 0}}, "r²SCAN against r²SCAN+rVV10": {"on_each_member's_sign": {"agree": 4, "disagree": 0}, "on_each_pair's_order": {"agree": 6, "disagree": 0}, "mean_difference": 45.3, "mean_absolute_difference_as_percent_of_the_mean_size": 40.2, "mean_absolute_difference_in_changes_between_members_as_percent_of_their_mean_size": 1.5}, "PBEsol against r²SCAN+rVV10": {"on_each_member's_sign": {"agree": 4, "disagree": 0}, "on_each_pair's_order": {"agree": 6, "disagree": 0}, "mean_difference": -75.0, "mean_absolute_difference_as_percent_of_the_mean_size": 66.6, "mean_absolute_difference_in_changes_between_members_as_percent_of_their_mean_size": 3.4}, "LDA against r²SCAN+rVV10": {"on_each_member's_sign": {"agree": 4, "disagree": 0}, "on_each_pair's_order": {"agree": 6, "disagree": 0}, "mean_difference": -98.9, "mean_absolute_difference_as_percent_of_the_mean_size": 87.8, "mean_absolute_difference_in_changes_between_members_as_percent_of_their_mean_size": 5.2}, "HSE06 against r²SCAN+rVV10": {"on_each_member's_sign": {"agree": 4, "disagree": 0}, "on_each_pair's_order": {"agree": 6, "disagree": 0}, "mean_difference": 8.83, "mean_absolute_difference_as_percent_of_the_mean_size": 7.8, "mean_absolute_difference_in_changes_between_members_as_percent_of_their_mean_size": 14.9}}}, {"quantity": "the wurtzite phase's gap, in eV", "methods_and_checks": ["DFT, from structures that the learned potential PET-MAD proposed. Each semilocal functional has its own relaxations, and any other method is a single point on those of r²SCAN+rVV10. The gap counts a defect's level. The nearest checks against measurements follow. The HSE06 gap, against AlScN, AlBN, AlYN and ZnMgO films: 12% off on 13 values (mark 10%); the changes are 39% off; 7 of 8 go the right way. This missed our marks."], "members": [{"member": "n = 0 (Al32Sc16N48)", "r²SCAN+rVV10": 3.7, "r²SCAN": 3.75, "PBEsol": 3.19, "LDA": 3.14, "HSE06": 4.58}, {"member": "n = 1 (Al30Sc16SiMgN48)", "r²SCAN+rVV10": 3.77, "r²SCAN": 3.81, "PBEsol": 3.29, "LDA": 3.25, "HSE06": 4.64}, {"member": "n = 2 (Al28Sc16Si2Mg2N48)", "r²SCAN+rVV10": 3.48, "r²SCAN": 3.51, "PBEsol": 3.03, "LDA": 3.0, "HSE06": 4.36}, {"member": "n = 4 (Al24Sc16Si4Mg4N48)", "r²SCAN+rVV10": 2.95, "r²SCAN": 2.97, "PBEsol": 2.55, "LDA": 2.51, "HSE06": 3.86}], "agreement": {"margin": 0.03, "all methods": {"on_each_member's_sign": {"agree": 4, "disagree": 0}, "on_each_pair's_order": {"agree": 6, "disagree": 0}}, "r²SCAN against r²SCAN+rVV10": {"on_each_member's_sign": {"agree": 4, "disagree": 0}, "on_each_pair's_order": {"agree": 6, "disagree": 0}, "mean_difference": 0.035, "mean_absolute_difference_as_percent_of_the_mean_size": 1.0, "mean_absolute_difference_in_changes_between_members_as_percent_of_their_mean_size": 3.7}, "PBEsol against r²SCAN+rVV10": {"on_each_member's_sign": {"agree": 4, "disagree": 0}, "on_each_pair's_order": {"agree": 6, "disagree": 0}, "mean_difference": -0.46, "mean_absolute_difference_as_percent_of_the_mean_size": 13.2, "mean_absolute_difference_in_changes_between_members_as_percent_of_their_mean_size": 13.4}, "LDA against r²SCAN+rVV10": {"on_each_member's_sign": {"agree": 4, "disagree": 0}, "on_each_pair's_order": {"agree": 6, "disagree": 0}, "mean_difference": -0.5, "mean_absolute_difference_as_percent_of_the_mean_size": 14.4, "mean_absolute_difference_in_changes_between_members_as_percent_of_their_mean_size": 14.9}, "HSE06 against r²SCAN+rVV10": {"on_each_member's_sign": {"agree": 4, "disagree": 0}, "on_each_pair's_order": {"agree": 6, "disagree": 0}, "mean_difference": 0.885, "mean_absolute_difference_as_percent_of_the_mean_size": 25.5, "mean_absolute_difference_in_changes_between_members_as_percent_of_their_mean_size": 4.5}}}, {"quantity": "the barrier to uniform reversal by the layered hexagonal structure, in meV per formula unit", "methods_and_checks": ["DFT, from structures that the learned potential PET-MAD proposed. Each semilocal functional has its own relaxations, and any other method is a single point on those of r²SCAN+rVV10. A barrier is its top over the starting state, so it leaves out the larger climb from any lower structure on the way. Barriers have no measured values. The nearest checks against measurements follow, for r²SCAN+rVV10. The steepest slope of a uniform reversal's energy against its polarisation, in stress-free cells, against alloy films' coercive fields: 4.0 times as large on 9 values (mark 50%). This missed our marks. In clamped AlScN it's 6 times. Films switch by nuclei and moving walls. That slope's relative changes, against those of coercive fields: the changes are 39% off; 12 of 14 go the right way. This met our marks."], "members": [{"member": "n = 0 (Al32Sc16N48)", "r²SCAN+rVV10": 81.8, "r²SCAN": 91.2, "PBEsol": 52.7, "LDA": 46.0, "HSE06": 80.3}, {"member": "n = 1 (Al30Sc16SiMgN48)", "r²SCAN+rVV10": 83.8, "r²SCAN": 93.0, "PBEsol": 55.5, "LDA": 48.7, "HSE06": 82.6}, {"member": "n = 2 (Al28Sc16Si2Mg2N48)", "r²SCAN+rVV10": 82.9, "r²SCAN": 92.1, "PBEsol": 55.1, "LDA": 48.0, "HSE06": 82.0}, {"member": "n = 4 (Al24Sc16Si4Mg4N48)", "r²SCAN+rVV10": 92.4, "r²SCAN": 102.1, "PBEsol": 61.9, "LDA": 53.9, "HSE06": 91.7}], "agreement": {"margin": 2.0, "all methods": {"on_each_member's_sign": {"agree": 4, "disagree": 0}, "on_each_pair's_order": {"agree": 3, "disagree": 0, "too_close_to_tell": 3}}, "r²SCAN against r²SCAN+rVV10": {"on_each_member's_sign": {"agree": 4, "disagree": 0}, "on_each_pair's_order": {"agree": 3, "disagree": 0, "too_close_to_tell": 3}, "mean_difference": 9.37, "mean_absolute_difference_as_percent_of_the_mean_size": 11.0, "mean_absolute_difference_in_changes_between_members_as_percent_of_their_mean_size": 5.2}, "PBEsol against r²SCAN+rVV10": {"on_each_member's_sign": {"agree": 4, "disagree": 0}, "on_each_pair's_order": {"agree": 3, "disagree": 0, "too_close_to_tell": 3}, "mean_difference": -28.9, "mean_absolute_difference_as_percent_of_the_mean_size": 33.9, "mean_absolute_difference_in_changes_between_members_as_percent_of_their_mean_size": 27.2}, "LDA against r²SCAN+rVV10": {"on_each_member's_sign": {"agree": 4, "disagree": 0}, "on_each_pair's_order": {"agree": 3, "disagree": 0, "too_close_to_tell": 3}, "mean_difference": -36.1, "mean_absolute_difference_as_percent_of_the_mean_size": 42.3, "mean_absolute_difference_in_changes_between_members_as_percent_of_their_mean_size": 35.2}, "HSE06 against r²SCAN+rVV10": {"on_each_member's_sign": {"agree": 4, "disagree": 0}, "on_each_pair's_order": {"agree": 3, "disagree": 0, "too_close_to_tell": 3}, "mean_difference": -1.08, "mean_absolute_difference_as_percent_of_the_mean_size": 1.3, "mean_absolute_difference_in_changes_between_members_as_percent_of_their_mean_size": 8.3}}}, {"quantity": "the barrier on the lowest free path found, in meV per formula unit", "methods_and_checks": ["DFT, from structures that the learned potential PET-MAD proposed. Each semilocal functional has its own relaxations, and any other method is a single point on those of r²SCAN+rVV10. A barrier is its top over the starting state, so it leaves out the larger climb from any lower structure on the way. On a free path the rows of atoms needn't reverse in step, so its barrier depends on the cell's size. The main method is r²SCAN+rVV10. The other methods have only the saddle that is highest in the main one. Barriers have no measured values. The nearest checks against measurements follow, for r²SCAN+rVV10. The steepest slope of a uniform reversal's energy against its polarisation, in stress-free cells, against alloy films' coercive fields: 4.0 times as large on 9 values (mark 50%). This missed our marks. In clamped AlScN it's 6 times. Films switch by nuclei and moving walls. That slope's relative changes, against those of coercive fields: the changes are 39% off; 12 of 14 go the right way. This met our marks."], "members": [{"member": "n = 0 (Al32Sc16N48)", "r²SCAN+rVV10": 60.0, "r²SCAN": 58.1, "PBEsol": 56.9, "HSE06": 56.9}, {"member": "n = 1 (Al30Sc16SiMgN48)", "note": "Its own record lists a doubt. In LDA no saddle was found near the free path's top, so it has no value there.", "r²SCAN+rVV10": 60.6, "r²SCAN": 59.8, "PBEsol": 56.3, "HSE06": 58.9}, {"member": "n = 2 (Al28Sc16Si2Mg2N48)", "note": "Its own record lists a doubt. In LDA no saddle was found near the free path's top, so it has no value there.", "r²SCAN+rVV10": 61.8, "r²SCAN": 59.4, "PBEsol": 60.4, "HSE06": 59.7}, {"member": "n = 4 (Al24Sc16Si4Mg4N48)", "r²SCAN+rVV10": 59.0, "r²SCAN": 55.9, "PBEsol": 57.2, "HSE06": 54.9}]}, {"quantity": "the polarisation that reverses by the layered hexagonal structure, in μC/cm²", "methods_and_checks": ["DFT, from structures that the learned potential PET-MAD proposed. Each semilocal functional has its own relaxations, and any other method is a single point on those of r²SCAN+rVV10. The nearest checks against measurements follow, for r²SCAN+rVV10. The polarisation, against the remanent one of AlScN, AlBN, AlYN, AlGdN, GaScN and ZnMgO films: 7% off on 15 values (mark 10%); the changes are 37% off; 6 of 6 go the right way. This met our marks."], "members": [{"member": "n = 0 (Al32Sc16N48)", "r²SCAN+rVV10": 110.5, "r²SCAN": 111.3, "PBEsol": 108.4, "LDA": 108.6}, {"member": "n = 1 (Al30Sc16SiMgN48)", "r²SCAN+rVV10": 111.0, "r²SCAN": 111.8, "PBEsol": 109.1, "LDA": 109.3}, {"member": "n = 2 (Al28Sc16Si2Mg2N48)", "r²SCAN+rVV10": 111.7, "r²SCAN": 112.4, "PBEsol": 109.9, "LDA": 110.2}, {"member": "n = 4 (Al24Sc16Si4Mg4N48)", "r²SCAN+rVV10": 110.1, "r²SCAN": 111.1, "PBEsol": 108.1, "LDA": 107.8}], "agreement": {"margin": 0.3, "all methods": {"on_each_member's_sign": {"agree": 4, "disagree": 0}, "on_each_pair's_order": {"agree": 5, "disagree": 0, "too_close_to_tell": 1}}, "r²SCAN against r²SCAN+rVV10": {"on_each_member's_sign": {"agree": 4, "disagree": 0}, "on_each_pair's_order": {"agree": 5, "disagree": 0, "too_close_to_tell": 1}, "mean_difference": 0.825, "mean_absolute_difference_as_percent_of_the_mean_size": 0.7, "mean_absolute_difference_in_changes_between_members_as_percent_of_their_mean_size": 17.0}, "PBEsol against r²SCAN+rVV10": {"on_each_member's_sign": {"agree": 4, "disagree": 0}, "on_each_pair's_order": {"agree": 5, "disagree": 0, "too_close_to_tell": 1}, "mean_difference": -1.95, "mean_absolute_difference_as_percent_of_the_mean_size": 1.8, "mean_absolute_difference_in_changes_between_members_as_percent_of_their_mean_size": 18.9}, "LDA against r²SCAN+rVV10": {"on_each_member's_sign": {"agree": 4, "disagree": 0}, "on_each_pair's_order": {"agree": 6, "disagree": 0}, "mean_difference": -1.85, "mean_absolute_difference_as_percent_of_the_mean_size": 1.7, "mean_absolute_difference_in_changes_between_members_as_percent_of_their_mean_size": 49.1}}}]}